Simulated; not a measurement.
{"fragment": "HCN", "formula": "CHN", "covered_by": "CN*, 2 in the cell, or 2.0 a nm²", "face": "Rh(111)", "about": "Part of a network of reactions for the thermal atomic layer deposition of Rh on itself. The slab was cut from the crystal at rev-vdW-DF2's lattice (a = 3.811 Å), and is 6.6 Å thick, with its lowest 50% of atoms held. In rev-vdW-DF2's tests of this slab with Cl, CO and an adatom, a finer k-mesh than the energies' moved an energy of adsorption by up to 0.01 eV (0.6%), a wider cell (where the site was the same) by 0.04 eV (2.1%), and more held layers by 0.06 eV (3.0%), where the percentages are of those energies' mean size. The clean slab has no moment in rev-vdW-DF2, but r²SCAN+rVV10 has a magnetic state that is 3 meV an atom lower, which isn't used.", "method": "Plane-wave PAW DFT in our DFT code. rev-vdW-DF2 made the structures and vibrations, from starts that learned potentials proposed, and r²SCAN+rVV10, optB88-vdW and RPBE are single points on those structures. optB88-vdW is close kin to rev-vdW-DF2, so their agreement shows little. RPBE has no dispersion, so it binds large fragments too weakly, to the slab and to each other. A star marks what is adsorbed. Energies are electronic, with no zero-point energy unless they say so. PET-MAD ran with D3 dispersion. The slab is Rh64, with its lowest 32 atoms held, in a cell of 1.01 nm² by 22.5 Å, with a dipole correction. Its k-mesh is 2×2 shifted for structures and 3×3 shifted for energies, which are extrapolated from a Gaussian smearing of 0.2 eV. Each energy had a search for lower electronic states. rev-vdW-DF2's also tested for a magnet, and the other methods have spin only where it found one. In a bond or a structure the slab's atoms are marked (s) and the layer's (l), and z is from the slab's highest atom under the layer alone. Atoms count as bonded within 1.22 times the sum of their covalent radii plus 0.1 Å, and hollows of different stacking aren't told apart. Wavenumbers are with the slab held still, so by the reduced mass the stretch of a bond to one of its atoms is too low, by up to about half where that atom is much the lighter. The layer is held still too, so the stretch of a heavy atom's bond to one of its light atoms can be several times too low. The layer's copies are spectators, and whatever the equation names is added to them. Every structure has that same count, which stay whole on the slab but are arranged anew, and its energy is taken against the layer alone, as its own search arranged it, which needn't be the lowest way. What is added can squeeze the spectators into the rest of a small cell, which can cost more than on a wide face at this coverage. Only a metal atom that is added, bare or in a complex, may bond to spectators, and not if one of its ligands is their like. Any other bond to one counts as another species, and so as another step. Whether such a layer would form, or last at a process's temperature, isn't tested here.", "the_layer_alone_in_rev-vdW-DF2": {"copies_by_their_bonds": {"C to 3 Rh; N to 2 Rh": 2}}, "known_errors": ["Against 9 binding energies of H, O and small molecules on Ru, Rh and Ir, derived from measurements, the mean absolute error was 0.33 eV (29% of the mean size) in rev-vdW-DF2, 0.49 (43%) in r²SCAN+rVV10, 0.33 (29%) in optB88-vdW and 0.29 (25%) in RPBE. In rev-vdW-DF2, all of them were too strong. RPBE's error is mostly that of NH₃ and two alkanes, which it binds too weakly or not at all. In rev-vdW-DF2, 7 differences between them of over 0.2 eV (0.61 on average) were 25% off, and 100% had the right sign. So rev-vdW-DF2 missed our pass mark (0.2 eV and 25%, with differences under 50% off and 85% right in sign). Trends between faces are barely tested. No measured case had a halogen, a precursor or a large ligand, or was on Mo or a compound.", "That check is of clean faces. Among spectators only two values were checked, water's binding among O on Ru and CO's barrier to burning among O on Rh (with 0.44 of a layer, against the measured 0.5), and the mean absolute error was 0.18 eV (20% of the mean size) in rev-vdW-DF2, 0.33 (37%) in r²SCAN+rVV10, 0.18 (21%) in optB88-vdW and 0.27 (30%) in RPBE. These are too few for a pass.", "A lower arrangement may exist. A fragment that is no step's reactant has seldom had such a start.", "Of 161 random states and tops on covered faces, a search twice as long from another seed found one lower by over 0.1 eV for 29 (18%), by 1.12 eV at most, and only a higher one for 25. It found one for 1 of the 2 that had none.", "In 14 random cases with no spin in the narrower cells, VASP's r²SCAN+rVV10 gave the saddles' heights over their two ends within 0.008 eV of this program's on average (1.0% of their mean size), and 0.04 eV at worst."], "search": "The learned potential PET-MAD relaxed 56 starts, and then 48 changes to the lowest. Another learned potential relaxed the lowest again. DFT relaxed 5 of the proposed structures.", "reaction": "HCN(g) → HCN*", "its_energy_eV": {"covered": {"rev-vdW-DF2": -1.47, "r²SCAN+rVV10": -1.7, "optB88-vdW": -1.35, "RPBE": -0.72, "range": "0.98 eV, 75% of their mean size (0.35 eV without RPBE)", "signs": "agree"}, "clean": {"rev-vdW-DF2": -1.53, "r²SCAN+rVV10": -1.79, "optB88-vdW": -1.42, "RPBE": -0.79}}, "rise_from_the_clean_face_eV": {"rev-vdW-DF2": 0.07, "r²SCAN+rVV10": 0.09, "optB88-vdW": 0.06, "RPBE": 0.06, "range": "0.03 eV, of values near zero (0.03 eV without RPBE)", "signs": "agree"}, "in_rev-vdW-DF2": {"bonded": "C to 2 Rh; N to 2 Rh", "bonded_on_the_clean_face": "C to 2 Rh; N to 2 Rh", "bonds_to_the_slab_Å": {"C1–Rh(s)": [2.01, 2.16], "N3–Rh(s)": [1.99, 2.14]}, "own_bonds_Å": {"C1–H2": 1.1, "C1–N3": 1.31}, "bader_charge_e": -0.44, "bader_charges_e": {"C1": 0.35, "H2": 0.13, "N3": -0.93}, "work_function_eV": {"the_layer_alone": 5.87, "with_it": 5.71}, "wavenumbers_cm-1": "201 244 281 423 513 710 1022 1283 2990", "to_the_nearest_spectators_Å": ["H2–N(l) 3.48", "N3–N(l) 4.10"], "structure_Å": "C1 0.00 0.00 1.61; H2 0.49 0.41 2.50; N3 -0.62 -1.16 1.58; Rh(s) 0.87 -1.21 0.04; Rh(s) -0.48 1.14 0.01; Rh(s) -1.87 -1.23 0.04; N(l) 2.22 3.37 1.91; N(l) 1.46 -4.67 1.90"}, "run_times": ["a search for a fragment's layers with the learned potential PET-MAD (96 atoms): 2,444 s on 16 vCPUs (AMD EPYC).", "anneals by molecular dynamics, and relaxations with a learned potential, and not DFT (68 atoms): 172 s on one shared H100.", "relaxations with a learned potential, and not DFT, 2 runs (68 to 71 atoms): 2 s each on one shared H100.", "rev-vdW-DF2 relaxation of a slab in our DFT code, 9 runs (68 to 71 atoms): 48 to 126 s each on 16 vCPUs (AMD EPYC).", "rev-vdW-DF2 single point on a slab in our DFT code, with a search for lower electronic states, 3 runs (68 to 71 atoms): 26 to 222 s each on 16 vCPUs (AMD EPYC).", "a search for a fragment's poses with the learned potential PET-MAD (67 atoms): 123 s on 16 vCPUs (Intel Xeon).", "a search for a fragment's poses among spectators with the learned potential PET-MAD (71 atoms): 311 s on 16 vCPUs (Intel Xeon).", "r²SCAN+rVV10 single point on a slab in our DFT code, with a search for lower electronic states, 2 runs (68 to 71 atoms): 99 to 157 s each on 16 vCPUs (AMD EPYC).", "optB88-vdW single point on a slab in our DFT code, with a search for lower electronic states, 2 runs (68 to 71 atoms): 40 to 46 s each on 16 vCPUs (AMD EPYC).", "RPBE single point on a slab in our DFT code, with a search for lower electronic states, 2 runs (68 to 71 atoms): 29 to 120 s each on 16 vCPUs (AMD EPYC, Intel Xeon).", "rev-vdW-DF2 force constants of an adsorbate by finite differences in our DFT code (71 atoms): 773 s on 16 vCPUs (Intel Xeon)."]}